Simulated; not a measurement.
{"formula": "V2MnCoIr2Ga2", "space_group": "P-4m2", "property": "optical response and colour of a metal", "method": {"name": "r²SCAN", "program": "dft", "known_error": "In our tests on 21 metals, its reflectance near 633 nm missed the measured one by 4 percentage points in the median, but by 19 to 28 in copper, TiN and AuAl₂, and in an earlier test by 38 in VN."}, "notes": ["The spectrum is that of independent particles, without local fields or spin–orbit coupling. The free electrons' damping isn't calculated, but taken as 0.1 eV. The transitions between bands are smeared by 0.1 eV, and their lifetimes, which would smooth peaks and dips, are left out.", "A reflectance is a flat surface's at normal incidence, and the colour is that of its mirror reflection in daylight. They and ε are means over polarisations. The film is free-standing and has that mean ε, and the sunlight is AM1.5G. The sphere is far smaller than the wavelength, and a value for a range is a mean over photon energy. The dip is the lowest clear local minimum from 390 to 750 nm, and its place is only rough.", "These are the figures of the magnetic order that is given, and can change much with that order. The plasma energy and colour can be far off if the moments are false.", "The lowest plasmon is taken as the first energy at which ε₁ rises through zero with an ε₂ under 2, or under 5 if that zero is sharp. The strongest peak of energy loss can lie far higher. Over 8 eV ε₁ often grazes zero, so the plasmon can be many eV wide, and another zero could have counted. Its energy hasn't been tested against measurement.", "The remaining notes are on the crystal's structure and ground state.", "r²SCAN puts the magnetic metals Cr, Fe and Co too low in energy beside many of their compounds, so one that has been made can seem unstable, most of all where that element is among its competing phases.", "r²SCAN can give a metal moments that are too large, or that the real one lacks, and can choose the wrong order."], "values": {"unscreened_plasma_energy_of_free_electrons_eV": 3.14, "least_unscreened_plasma_energy_over_polarisations_eV": 2.95, "polarisation_of_plasmon_and_onset": "none, as they are those of the mean ε", "lowest_plasmon_eV": 19.72, "interband_onset_eV": null, "reflectance_percent": {"450 nm": 53, "550 nm": 50, "633 nm": 47, "650 nm": 47}, "permittivity_at_633_nm": {"ε1": 10, "ε2": 18}, "dip_in_reflectance": {"wavelength_nm": 630, "reflectance_percent": 47}, "interband_ε2": {"0.5 eV": 68, "0.75 eV": 38, "1 eV": 25, "1.25 eV": 21, "1.5 eV": 21, "2 eV": 18, "3 eV": 22, "5 eV": 11}, "colour_CIELAB": {"L*": 76, "a*": -1, "b*": -3, "C*": 4}, "sunlight_absorbed_by_an_opaque_piece_percent": 47, "daylight_through_a_10_nm_film_percent": 20, "width_of_hyperbolic_range_eV": 0.0, "absorption_of_a_small_sphere_in_water_um2_per_um3": {"400 to 700 nm": 9.5, "700 to 1350 nm": 5.3}, "mean_interband_ε2_from_800_to_2500_nm": 31}, "structure": {"cell": {"a": 4.208, "c": 6.021}, "sites": [["V", "2g", 0, 0.5, 0.2472], ["Mn", "1a", 0, 0, 0], ["Co", "1c", 0.5, 0.5, 0.5], ["Ir", "1b", 0.5, 0.5, 0], ["Ir", "1d", 0, 0, 0.5], ["Ga", "2g", 0, 0.5, 0.7403]], "relaxed_in": "r²SCAN", "starting_structure": "a calculated one from the Open Quantum Materials Database"}, "ground_state": {"method": "r²SCAN", "program": "dft", "energy_above_hull_meV_per_atom": 24, "magnetic_order": "ferrimagnetic"}, "notes_on_the_results": {"notes": ["The free electrons' plasma energy is 3.14 eV (3.2 across c and 3.0 along c). The mean ε₁ first rises through zero at 1.01 eV, but with an ε₂ of 25 that is too damped to count as a plasmon. The lowest zero that is sharp, or has little loss, is the plasmon at 19.72 eV.", "Up to 8 eV, the mean ε₂ of the transitions between bands has a local peak of 24 at 2.7 eV. It is already over 1 at 0.3 eV, the lowest energy that is looked at, so no onset is given. A clear window, in which it stays under 1 just above the plasmon, is looked for only where the plasmon lies under 5 eV.", "The absorption of a small sphere of it in water has no strong, clear peak between 0.5 and 5 eV, but rises to 49 μm² per μm³ by 5 eV. The sphere's plasmon needs ε₁ near −3.5 and a small ε₂.", "From 0.89 eV to 1.04 eV, ε₁ is negative for one polarisation and positive for another, and that is the widest of several such stretches. But to count as hyperbolic it has to be larger in size than ε₂ in both, and no such range is 0.05 eV wide. Within that stretch it comes nearest at 1.00 eV, where ε is −2.2 + 23i across c and 3.0 + 31i along c."]}, "run_times": {"this_property": ["r²SCAN single point with independent-particle optics (8 atoms, 810 k-points, 405-point k-mesh for the optics, 126 bands, k·p interpolation between the k-points, spin-polarised): 2.7 min on 4 vCPUs (AMD EPYC)."]}}